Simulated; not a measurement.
{"formula": "Mo3Ru2N", "space_group": "P4_132", "property": "orbital make-up of the electronic states", "method": {"name": "r²SCAN, with Löwdin's projections of the states", "program": "our DFT code", "known_error": "In our tests on 61 crystals, our DFT code and VASP agreed within 0.05 eV on a centre and 1 point on a share nine times in ten, but another choice of orbitals often changes a share by 10 to 60% of itself, and typically moves a centre by 0.1 eV, or by 0.3 for an early metal's d and 0.7 for a metal's p."}, "notes": ["Our DFT code projects the states on free atoms' orbitals, made orthogonal by Löwdin's method, and our own script averages over energy, so counts and shares are approximate.", "A shell's centre is the mean energy of the middle 80% of its filled states, over all its element's atoms, and its marks are the means around their 10% and 90% points. Its count includes its share of the bonds, so a formally empty shell has one too.", "What a shell has below the lowest energy that is counted, as in the 2s bands of N, O and F, is left out, so its count can be short.", "Energies are from the Fermi level, and states are counted down to −12 eV. A shell may have gaps between its marks, so its centre is a mean and needn't be a level. Weight in a distant band can pull a mark far out, and the centre too.", "Densities of states are of both spins, and are converged to about 5%, except beside narrow peaks and in dips. Those at the Fermi level are averaged over about 0.1 eV, so beside a steep edge they take in its tail.", "The rest of the states lies in shells that aren't named, such as most elements' outer s, or in no orbital, as between the atoms. Most metals' empty p shells aren't projected on, so their neighbours' counts and shares take in part of that weight."], "values": {"filled_shells": {"Mo 4d": {"electrons_per_atom": 5.0, "centre_eV": -3.03, "lower_mark_eV": -6.3, "upper_mark_eV": -0.6}, "Ru 4d": {"electrons_per_atom": 7.1, "centre_eV": -3.13, "lower_mark_eV": -5.1, "upper_mark_eV": -0.7}, "N 2p": {"electrons_per_atom": 4.0, "centre_eV": -6.32, "lower_mark_eV": -7.8, "upper_mark_eV": -3.1}}, "states_at_the_fermi_level_per_eV_per_atom": 0.95, "mean_states_per_eV_per_atom_in_ranges_from_the_fermi_level": {"−1.5 to 0 eV": 0.85, "−0.3 to 0 eV": 0.85, "0 to 0.3 eV": 0.99, "0 to 1.5 eV": 0.76}, "shares_at_the_fermi_level_percent": {"Mo 4d": 53, "Ru 4d": 39, "N 2p": 3, "the rest": 5}, "states_at_the_fermi_level_per_eV_per_atom_of_its_element": {"Mo 4d": 1.0, "Ru 4d": 1.12, "N 2p": 0.15}}, "structure": {"cell": {"a": 6.794}, "sites": [["Mo", "12d", 0.125, 0.2061, 0.4561], ["Ru", "8c", 0.0667, 0.0667, 0.0667], ["N", "4a", 0.375, 0.375, 0.375]], "relaxed_in": "r²SCAN", "starting_structure": "a calculated one from the Alexandria database"}, "ground_state": {"method": "r²SCAN", "program": "our DFT code", "energy_above_hull_meV_per_atom": 31, "magnetic_order": "none"}, "notes_on_the_results": {"notes": ["Within 1.5 eV of the Fermi level the density of states, per eV and atom and averaged over about 0.1 eV, is highest (1.13) at −1.35 eV. Within 1.5 eV of the Fermi level it is lowest (0.50) at +1.10 eV."]}, "run_times": {"this_property": ["Our DFT code, r²SCAN single point with density of states (24 atoms, 6×6×6 k-mesh, 10×10×10 k-mesh for the density of states): 1.8 min on 16 vCPUs (Intel Xeon)."]}}